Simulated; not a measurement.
{"formula": "Tl3Bi2PuS6", "space_group": "C2/m", "property": "magnetic ground state among collinear orders", "method": {"name": "r²SCAN+rVV10", "program": "dft", "known_error": "On compounds of Ce, Yb and the actinides in our tests, it told rightly whether a magnet has a net moment or is an antiferromagnet in 29 of 41, and gave moments to 30 of 43 that have no magnetic order."}, "notes": ["The moments are spins alone, and a site's is that within a sphere whose radius is about 0.4 of its atom's shortest bond.", "The values with spin–orbit coupling rest on a further run, with no atom moved and the spins started along c. All the others leave it out. A small change in an actinide's spin doesn't show that the coupling matters little.", "A partly filled 5f shell has several states in r²SCAN, and a calculation can end in one that is up to 0.1 eV per atom above the lowest, with another gap and another ranking of the magnetic orders.", "The moments on plutonium are the spins alone, without the orbital moment, which opposes the spin and is usually as large or larger. The real moments on plutonium, and their order, may be quite different, or they may vanish. With five 5f electrons plutonium's real moment is about 1 μB at most, and with six it is zero, so a larger spin here doesn't mean a larger real moment.", "r²SCAN puts the filled 5f levels of plutonium too high and the empty ones too low, so the real gap may be much wider than r²SCAN's.", "The ground state's two gaps alone don't show whether spin–orbit coupling has inverted the bands.", "With spin–orbit coupling a gap in r²SCAN+rVV10 is usually too narrow, unless the bands are inverted, so it needn't be nearer the real one than the gap without."], "caution": "Some of these results are doubtful; see the notes after them.", "values": {"magnetic_order": "antiferromagnetic", "kind_of_order_is_decided_in_this_method": false, "net_moment_μB_per_formula_unit": 0.0, "site_moments_μB": {"Pu": [4.73, -4.73]}, "with_spin_orbit": {"sizes_of_spin_moments_μB": {"Pu": 4.54}}, "without_it_on_the_same_k_points": {"sizes_of_spin_moments_μB": {"Pu": 4.73}}, "list_of_orders": [{"order": "spins opposed in all of the Pu–Pu pairs at 7.11 Å and all at 7.73 Å", "energy_meV_per_magnetic_atom": -29}, {"order": "spins opposed in all of the Pu–Pu pairs at 7.11 Å and none at 7.73 Å", "energy_meV_per_magnetic_atom": -29}, {"order": "the ground state's order (spins opposed in none of the Pu–Pu pairs at 7.11 Å and all at 7.73 Å)", "energy_meV_per_magnetic_atom": -29}, {"order": "spins opposed in half of the Pu–Pu pairs at 7.11 Å and none at 7.73 Å", "energy_meV_per_magnetic_atom": -29}, {"order": "parallel spins", "energy_meV_per_magnetic_atom": 0}]}, "structure": {"cell": {"a": 7.126, "b": 12.297, "c": 7.732, "beta": 107.88}, "sites": [["Tl", "2a", 0, 0, 0], ["Tl", "4g", 0, 0.3329, 0], ["Bi", "4h", 0, 0.1667, 0.5], ["Pu", "2d", 0, 0.5, 0.5], ["S", "4i", 0.238, 0, 0.7097], ["S", "8j", 0.235, 0.3351, 0.7079]], "relaxed_in": "r²SCAN+rVV10", "starting_structure": "a calculated one from the Alexandria database"}, "ground_state": {"method": "r²SCAN+rVV10", "program": "dft", "energy_above_hull_meV_per_atom": 1}, "notes_on_the_results": {"notes": ["By their coarse meshes of k-points, the list's energies can be several meV off.", "The magnetic order is undecided, since the lowest states are too close to rank with confidence. One of them has a net moment of 5.0 μB per formula unit, and the values are for another. Spins are parallel out to 7.13 Å, and opposed in all of the Pu–Pu pairs at 7.73 Å and in all at 8.76 Å. The spins form alternating (001) layers, 7.4 Å apart. With its spins parallel, the net moment is 5.00 μB per formula unit, which counts the spin outside the spheres too.", "This is the lowest state found from six collinear starts. The list's distances and energies, per Pu, are from rougher runs with fewer k-points, on the structure relaxed from parallel spins. With the two compared states relaxed and with the full k-points, this state lies 1.0 meV per Pu below parallel spins. The order that is lowest in the list has no final run to set against this one, so the pattern of the opposed spins is in doubt. The list leaves out further states, from −26 up.", "Started afresh as the opposed orders were, parallel spins lie at −29 meV per Pu too, with another filling of the orbitals. So the differences from parallel spins in the list aren't couplings of the spins, and the order is in doubt."]}}